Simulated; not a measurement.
{"formula": "Mg2Ir4In2B", "space_group": "I4/mmm", "property": "Mössbauer parameters", "of": {"nucleus": "193Ir"}, "method": {"name": "r²SCAN", "program": "dft", "known_error": "These runs use's own PAW data, which differ from the ground state's."}, "notes": ["Spin–orbit coupling is left out, which can move the gradients at and beside Ir and In. In our tests it moved some heavy elements' by next to nothing, and Bi's in Bi₂Se₃ by over half."], "structure": {"cell": {"a": 5.906, "c": 7.849}, "sites": [["Mg", "4e", 0, 0, 0.2916], ["Ir", "8h", 0.2446, 0.2446, 0], ["In", "4d", 0, 0.5, 0.25], ["B", "2a", 0, 0, 0]], "relaxed_in": "r²SCAN", "starting_structure": "a calculated one from the Alexandria database"}, "values": {"sites": {"Ir": {"isomer_shift_mm_per_s": -0.51, "quadrupole_splitting_mm_per_s": 3.98, "Vzz_1e21_V_per_m2": 24.3, "asymmetry": 0.62, "Vzz_axis": "along c"}}}, "ground_state": {"method": "r²SCAN", "program": "dft", "energy_above_hull_meV_per_atom": 39, "magnetic_order": "none"}, "notes_on_the_results": {"notes": ["The parameters are for atoms at rest. Velocities are for the γ ray of 73 keV. The splitting has the sign of eQVzz, for the ground level's tabulated quadrupole moment Q of +751 mb (Stone, IAEA, INDC(NDS)-0833, 2021).", "By Löwdin's projections in the DFT code, Ir's d orbitals hold 8.22 electrons, and dxy + dx²−y² − (dxz + dyz)/2 − dz² is −0.22, with z along the axis of Vzz. These counts move charge from anions to cations, so they compare only between sites with like neighbours, and to about 0.03 electron. A positive imbalance makes Vzz more positive, but uneven p orbitals, which aren't counted, often outweigh it.", "The isomer shift is against Ir metal, from the density at the nucleus by a straight line that is fitted to the measured shifts of 7 sites. So few sites make the known error itself unsure, and five of them are complex ions, which we calculated in salts of our own choice."]}, "run_times": {"this_property": ["r²SCAN single point with electric field gradients (9 atoms, 14×14×14 k-mesh): 68 s on 4 vCPUs (Intel Xeon).", "r²SCAN single point with electric field gradients on a coarser k-mesh as a check (9 atoms, 11×11×11 k-mesh): 48 s on 4 vCPUs (Intel Xeon).", "r²SCAN single point (9 atoms, 9×9×9 k-mesh): 16 s on 4 vCPUs (AMD EPYC).", "Together these used 8.8 vCPU-minutes."]}}